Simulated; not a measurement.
{"formula": "MgV2O6", "space_group": "C2/m", "property": "refractive index and optical absorption", "method": {"name": "r²SCAN+rVV10 by independent particles, moved to HSE06's gap, without excitons, local fields, phonons or spin–orbit coupling", "program": "dft", "known_error": "In our tests on 54 crystals with direct gaps over 1.2 eV, it missed the refractive index measured below the gap by 3% on average, while Abbe numbers were about a quarter too high, and absorption near the edge was often only half the measured."}, "notes": ["The onsets share the error of HSE06's gap. In our tests on 35 oxides of early transition metals to which it gave over 4 eV, HSE06's gap was always wider than the measured one, mostly an edge of absorption, by 1.0 eV on average.", "Coordinates of k are in the reciprocal axes of the conventional cell.", "The remaining notes are on the crystal's structure and ground state.", "A crystal with this formula and space group has been made, but this one began from another, predicted structure, and needn't have the same arrangement of atoms.", "In our tests on thirteen oxides of pentavalent V, the gap in r²SCAN was from 13% narrower than the measured one to 30% wider, and more often wider."], "values": {"refractive_index_at_long_wavelengths": 2.07, "electronic_permittivity": 4.3, "refractive_index_at_589_nm": 2.15, "refractive_index_at_589_nm_by_polarisation": {"nearly perpendicular to the ab plane": 2.04, "along b": 2.12, "at 4° from a": 2.27}, "birefringence_at_long_wavelengths": 0.197, "birefringence_at_589_nm": 0.226, "abbe_number": 21, "onset_of_direct_absorption_at_1_per_μm_eV": 4.44, "onset_above_band_gap_eV": 0.26, "onset_of_direct_absorption_at_10_per_μm_eV": 4.45, "direct_absorption_at_589_nm_per_μm": 0, "efficiency_of_an_ideal_solar_cell_0.5_μm_thick_by_direct_absorption_percent": 0.0}, "structure": {"cell": {"a": 10.234, "b": 3.146, "c": 6.967, "beta": 98.91}, "sites": [["Mg", "2a", 0, 0, 0], ["V", "4i", 0.3224, 0, 0.3064], ["O", "4i", 0.1845, 0, 0.1567], ["O", "4i", 0.1591, 0, 0.567], ["O", "4i", 0.444, 0, 0.1694]], "relaxed_in": "r²SCAN+rVV10", "starting_structure": "a calculated one from the Alexandria database"}, "ground_state": {"method": "r²SCAN+rVV10", "program": "dft", "energy_above_hull_meV_per_atom": 24, "magnetic_order": "none"}, "notes_on_the_results": {"notes": ["Every transition is moved up by 1.18 eV, which makes the least direct gap 4.44 eV, as in HSE06. The band gap in HSE06 is 4.17 eV, and without phonons nothing is absorbed between the two.", "The transition across r²SCAN+rVV10's least direct gap, at a point near k = (0.18, 0.47, −0.49), is weak: its Kane energy 2|p|²/m is 0.46 eV, as a mean over polarisations. The first transition at that point whose mean Kane energy is 1 eV or more lies 1.20 eV higher. But absorption is strong just above that gap, so the transition across the least direct gap doesn't describe the edge.", "The polarisations' onsets lie close together: their spread, from where one reaches 1 per μm to where all do, is 0.02 eV.", "Up to 11 eV, the mean ε₂, smoothed, has peaks of 6.7 at 5.6 eV, 5.7 at 8.1 eV and 5.3 at 9.0 eV.", "The remaining notes are on the crystal's structure and ground state.", "The crystal lies 24 meV per atom above another structure of this formula, one from the Materials Project in space group Pbcn."]}, "run_times": {"this_property": ["HSE06 single point with band energies (9 atoms, 96 k-points, bands at 9 k-points): 17 s on 16 vCPUs (AMD EPYC).", "r²SCAN+rVV10 single point with independent-particle optics, 2 runs (9 atoms, 162 k-points): 14 s (1 k-point for the optics, 25 empty bands) and 4.5 min (36 empty bands) on 4 vCPUs (AMD EPYC).", "Together these used 23 vCPU-minutes."]}}